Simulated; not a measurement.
{"formula": "Sc5Se6", "space_group": "C2/m", "property": "plasma frequency and Fermi velocity", "method": {"name": "r²SCAN", "program": "The DFT code and BoltzTraP2 26.3.1", "known_error": "In our tests on 28 metals, its plasma frequencies missed the measured ones by 13% in the median and were mostly too high, most of all in the magnets Fe and FeSn, at 1.7 and 2.6 times the measured."}, "notes": ["BoltzTraP2 interpolated the bands from 1880 irreducible k-points. The sums over the Fermi surface are at 300 K, without spin–orbit coupling. The plasma frequency is Drude's, unscreened. All electrons are taken to have one mean free path λ, which isn't calculated. Correlations that make electrons heavier are left out."], "structure": {"cell": {"a": 6.651, "b": 11.497, "c": 6.654, "beta": 109.53}, "sites": [["Sc", "2a", 0, 0, 0], ["Sc", "4g", 0, 0.3354, 0], ["Sc", "4h", 0, 0.1648, 0.5], ["Se", "4i", 0.2521, 0, 0.7463], ["Se", "8j", 0.2486, 0.3341, 0.7491]], "relaxed_in": "r²SCAN", "starting_structure": "a calculated one from the Alexandria database"}, "values": {"plasma_frequency_eV": 3.85, "rms_fermi_velocity_1e5_m_per_s": 5.06, "resistivity_times_mean_free_path_1e-16_ohm_m2": 17.6, "lowest_plasma_frequency_eV": 3.49, "highest_plasma_frequency_eV": 4.3, "resistivity_times_mean_free_path_along_best_axis_1e-16_ohm_m2": 14.3, "resistivity_times_mean_free_path_along_worst_axis_1e-16_ohm_m2": 20.9}, "ground_state": {"method": "r²SCAN", "program": "dft", "energy_above_hull_meV_per_atom": 0, "magnetic_order": "none"}, "notes_on_the_results": {"notes": ["The plasma frequency is 4.30 eV at 20° from the normal to the ab plane, 3.72 along b and 3.49 at 20° from a, with a root mean square of 3.85.", "The resistivity times λ is 14.3 × 10⁻¹⁶ Ω m² at 18° from the normal to the ab plane, 18.8 along b and 20.9 at 18° from a, with a harmonic mean of 17.6."]}, "run_times": {"this_property": ["r²SCAN single point with band energies, 7 runs (11 atoms, 192 k-points): from 11 s (bands at 94 k-points) to 58 s (bands at 1,880 k-points) on 16 vCPUs (AMD EPYC), summing to 2.9 min.", "BoltzTraP2, band interpolation and Boltzmann transport, 4 runs (11 atoms, 5 bands): from 3 s (94 irreducible k-points) to 17 s (1,880 irreducible k-points) on 4 vCPUs (Intel Xeon), summing to 29 s.", "Together these used 48 vCPU-minutes."]}}